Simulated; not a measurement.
{"formula": "Ba2CeMnS5", "space_group": "Cmc2_1", "property": "relaxed structure and formation energy", "method": {"name": "r²SCAN+rVV10", "program": "dft", "known_error": "On compounds with a large volume per atom in our tests, it missed measured formation enthalpies by 0.06 eV per atom and volumes by 1.7% on average. Its competing phases and elements may have used any of our builds. Put on one zero, their energies agreed within 0.13 meV per atom in nine of ten, but about one magnetic run in fifty ended in another state."}, "notes": ["A learned potential took the relaxation's first steps, and DFT finished it. No distortion of lower symmetry was looked for, except any that an order of spins or orbitals brings, so the crystal may be unstable against one.", "The hull is built from a list of measured and predicted phases of these elements, in the same method. Most of those were relaxed by a learned potential and then loosely by DFT, which in a few left the potential's cell as it was.", "In our tests the cohesive energies of 22 transition metals missed by 0.4 eV per atom on average, and a compound carries its elements' errors in proportion.", "A label such as Ba1 counts that element's sites, in the structure's order.", "Our list of phases has no other structure of this formula, so none was compared.", "r²SCAN leaves the 4f electron of trivalent Ce at the Fermi level, which can make an insulator a metal. A partly filled 4f shell has several states in r²SCAN, and a calculation can end in one that is up to 0.1 eV per atom above the lowest.", "Its gap is called direct or indirect in the zone of the magnetic cell, which is twice as large as the crystal's primitive cell and folds its bands.", "Without a U, the gap in r²SCAN+rVV10 of a compound with moments on an open d shell can be several times too narrow.", "r²SCAN+rVV10 can choose the wrong magnetic order, or give one to a crystal that really has none."], "caution": "Some of these results are doubtful; see the notes after them.", "values": {"formation_energy_eV_per_atom": -2.055, "energy_above_hull_meV_per_atom": 22, "cohesive_energy_eV_per_atom": 5.13, "band_gap_eV": 0.55, "gap_is_direct": true, "least_direct_gap_eV": 0.55, "density_g_per_cm3": 4.42, "volume_Å3_per_atom": 26.3, "magnetic_order": "antiferromagnetic", "kind_of_order_is_decided_in_this_method": true, "net_moment_μB_per_formula_unit": 0.0, "dimensions_of_bonding": 3, "is_polar": true, "nearest_neighbours_Å": {"Mn–S": 2.32, "Ce–S": 2.64, "Ba–S": 3.07}, "neighbours": {"Ba1": "8 S at 3.10 to 3.48 Å", "Ba2": "8 S (7 at 3.07 to 3.41 and 1 at 3.92 Å) [1 more S at 4.08 Å]", "Ce": "6 S (1 at 2.64, 3 at 2.75 and 2 at 2.79 Å) [CeS₆ octahedron, angles 81 to 99°]", "Mn": "4 S (1 at 2.32, 2 at 2.41 and 1 at 2.50 Å) [MnS₄, with angles of 97, 101, 115 and 122°]", "S1": "2 Mn at 2.41 Å (122° apart), 1 Ce at 2.75 Å and 2 Ba at 3.43 and 3.92 Å", "S2": "2 Ce at 2.75 Å (99° apart) and 3 Ba (1 at 3.25 and 2 at 3.29 Å)", "S3": "1 Mn at 2.50 Å, 2 Ce at 2.79 Å and 3 Ba (1 at 3.41 and 2 at 3.48 Å)", "S4": "1 Ce at 2.64 Å and 4 Ba (2 at 3.18 and 2 at 3.19 Å)", "S5": "1 Mn at 2.32 Å and 4 Ba (2 at 3.07 and 2 at 3.10 Å)"}, "shortest_distances_of_other_pairs_Å": {"Ce–Mn": 3.55, "Ba–Mn": 3.97}, "lowest_mixture_of_other_formulas": [{"formula": "Ba3CeMnS6", "space_group": "R-3c", "share_of_atoms": 0.764, "formation_energy_eV_per_atom": -2.164, "structure_is_by_analogy": true}, {"formula": "Ce3S5", "space_group": "Pnma", "share_of_atoms": 0.111, "formation_energy_eV_per_atom": -2.321, "structure_is_by_analogy": true}, {"formula": "BaMnS3", "space_group": "Pnma", "share_of_atoms": 0.069, "formation_energy_eV_per_atom": -1.518, "structure_is_from": "OQMD"}, {"formula": "MnS", "space_group": "F-43m", "share_of_atoms": 0.056, "formation_energy_eV_per_atom": -1.103, "structure_is_from": "the Materials Project"}], "energy_above_that_mixture_meV_per_atom": 22}, "structure": {"cell": {"a": 4.199, "b": 17.724, "c": 12.721}, "sites": [["Ba", "4a", 0, 0.1096, 0], ["Ba", "4a", 0, 0.1249, 0.366], ["Ce", "4a", 0, 0.2037, 0.667], ["Mn", "4a", 0, 0.447, 0.2472], ["S", "4a", 0, 0.049, 0.6552], ["S", "4a", 0, 0.2916, 0.0274], ["S", "4a", 0, 0.313, 0.3101], ["S", "4a", 0, 0.3523, 0.6807], ["S", "4a", 0, 0.4971, 0.912]], "relaxed_in": "r²SCAN+rVV10", "before_relaxation": {"source": "a calculated one from the Alexandria database", "space_group": "Cmc2_1", "cell": {"a": 4.225, "b": 17.873, "c": 12.985}, "sites": [["Ba", "4a", 0, 0.1142, 0], ["Ba", "4a", 0, 0.124, 0.3559], ["Ce", "4a", 0, 0.1985, 0.6628], ["Mn", "4a", 0, 0.444, 0.2569], ["S", "4a", 0, 0.0422, 0.672], ["S", "4a", 0, 0.298, 0.0245], ["S", "4a", 0, 0.3138, 0.3072], ["S", "4a", 0, 0.3474, 0.6762], ["S", "4a", 0, 0.4982, 0.9141]]}}, "notes_on_the_results": {"notes": ["Through its 8 S, Ba1 shares faces with 3 Ba, edges with 3 Ba, 3 Ce and 2 Mn, and corners with 4 Ba, 3 Ce and 2 Mn. Through its 8 S, Ba2 shares faces with 3 Ba and 1 Ce, edges with 3 Ba and 2 Ce, and corners with 4 Ba, 2 Ce and 5 Mn. Through its 6 S, Ce shares a face with 1 Ba, edges with 5 Ba, 2 Ce and 2 Mn, and corners with 5 Ba. Through its 4 S, Mn shares edges with 2 Ba and 2 Ce, and corners with 7 Ba and 2 Mn (Mn–S–Mn 122°).", "The formation energy is relative to bcc Ba, fcc Ce, antiferromagnetic δ-Mn (lower in r²SCAN+rVV10 than its usual form) and orthorhombic S₈.", "The MnS in the mixture lies 13 meV per atom below its usual form, which is in space group Fm-3m (COD 9008675).", "Its Ce comes out tetravalent, with no moment, which is doubtful in a compound without N, O, F or Cl: in our tests Ce was trivalent in all 30 such compounds that had a gap and a measured structure, though most of their formulas ask for that. So the real crystal, if it exists, may have moments on Ce, and then a narrower gap or none, whatever the method's usual error."]}, "run_times": {"relaxation_and_ground_state": ["The learned potential PET-OMat, first guess at the structure, which DFT may not use (18 atoms): 13 s on 4 vCPUs (AMD EPYC).", "r²SCAN+rVV10 single point, 2 runs (18 atoms, 24 k-points, spin-polarised): 47 s and 54 s (light settings) on 4 vCPUs (Intel Xeon).", "r²SCAN+rVV10 single point, 13 runs (spin-polarised): from 13 s (18 atoms, 24 k-points, light settings) to 88 s (36 atoms, 48 k-points) on 16 vCPUs (Intel Xeon), summing to 8.1 min.", "r²SCAN+rVV10 relaxation, 2 runs (spin-polarised, 6 steps): 55 s (18 atoms, 81 k-points) and 67 s (36 atoms, 24 k-points) on 16 vCPUs (Intel Xeon).", "r²SCAN+rVV10 single point with band energies, 2 runs (36 atoms, 48 k-points, spin-polarised): 3.5 min (bands at 79 k-points) and 3.5 min (bands at 38 k-points) on 16 vCPUs (Intel Xeon).", "Together these used 4.7 vCPU-hours."]}}